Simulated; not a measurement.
{"formula": "Ag2CuF4", "space_group": "Cmmm", "property": "dielectric response", "method": {"name": "r²SCAN finite displacements for the vibrations and the Born charges, by forces and Berry phases, and HSE06 perturbation theory for the electronic permittivity, at 0 K, in its magnetic order", "program": "dft", "known_error": "In our tests of this method on magnetic insulators in which HSE06 gave a value, most of them with a U, the electronic permittivity was typically 5% from the measured one (12 crystals, whose mean errors reached 10%), and the static one typically 7% (15, many measured at room temperature, whose mean errors reached 21%)."}, "notes": ["Perturbation theory here doesn't take r²SCAN with spin, so the electronic permittivity is HSE06's, on the same structure.", "The indices and the reflectance, at normal incidence, hold well below the gap and above the vibrations, and the polarisability is by Clausius and Mossotti's relation. A single permittivity is a mean over directions, and the single index and the reflectance follow from the mean electronic permittivity. The principal indices are listed lowest first, and the birefringence is their spread.", "Tensors have x along a and y in the plane of a and b, and a Born tensor is that of the atom at its site's listed position, with a row for each direction of the field. An element's sites are numbered in the structure's order.", "The listed frequencies are harmonic, at Γ and transverse, with each degenerate set given once, and a negative one is imaginary. Stability away from Γ wasn't calculated.", "The remaining notes are on the crystal's structure and ground state.", "r²SCAN can choose the wrong magnetic order, or give one to a crystal that really has none."], "caution": "Some of these results are doubtful; see the notes after them.", "values": {"static_permittivity": null, "electronic_permittivity": 2.49, "ionic_permittivity": null, "refractive_index": 1.58, "principal_refractive_indices": [1.552, 1.573, 1.609], "birefringence": 0.057, "reflectance_below_the_gap": 0.05, "electronic_polarisability_Å3_per_formula_unit": 8.9, "static_permittivity_tensor": null, "electronic_permittivity_tensor": [[2.41, 0, 0], [0, 2.47, 0], [0, 0, 2.59]], "born_charges_e": [{"site": "Ag", "mean": 1.36, "tensor": [[1.44, -0.52, 0], [-0.55, 1.47, 0], [0, 0, 1.18]]}, {"site": "Cu", "mean": 1.85, "tensor": [[1.46, 0, 0], [0, 2.0, 0], [0, 0, 2.09]]}, {"site": "F1", "mean": -1.14, "tensor": [[-0.97, 0, 0], [0, -1.27, 0], [0, 0, -1.18]]}, {"site": "F2", "mean": -1.15, "tensor": [[-1.2, 0, 0], [0, -1.2, 0], [0, 0, -1.04]]}], "infrared_active_frequencies_cm-1": [58, 66, 72, 158, 162, 210, 244, 265, 276, 309, 477], "permittivity_that_each_adds": null, "other_optical_frequencies_cm-1": [-202, 48, 112, 146, 276, 333, 429], "highest_polar_longitudinal_frequency_cm-1": 521}, "structure": {"cell": {"a": 7.73, "b": 9.195, "c": 3.159}, "sites": [["Ag", "4e", 0.25, 0.25, 0], ["Cu", "2c", 0.5, 0, 0.5], ["F", "4g", 0.3196, 0, 0], ["F", "4j", 0, 0.2955, 0.5]], "relaxed_in": "r²SCAN", "starting_structure": "a calculated one from the Alexandria database"}, "ground_state": {"method": "r²SCAN", "program": "dft", "energy_above_hull_meV_per_atom": 60, "magnetic_order": "antiferromagnetic", "kind_of_order_is_decided_in_this_method": false}, "notes_on_the_results": {"notes": ["The static permittivity is too unsure to count as a result. A vibration at Γ is imaginary, at 202i cm⁻¹, so in r²SCAN the crystal would distort, unless zero-point motion or heat holds it. The ions' response holds only at a minimum. Moving the atoms along the vibration at 202i cm⁻¹ would lower the space group to C2/m. As calculated, the static permittivity would be 5.99 along a, 4.59 along b and 9.39 along c, with a mean of 6.65.", "The lowest optical vibration's kinetic energy is 100% F, and the highest one's 62% F and 38% Cu.", "By site, the lowest vibration's kinetic energy is 100% F1.", "Where the gap without exact exchange is narrow or closed, as it is here, HSE06's electronic permittivity can be far off.", "The structure's symmetry forbids piezoelectricity.", "For comparison, the crystal was relaxed again and calculated wholly in PBEsol, with a U of 7 eV on Cu. Its volume there is 1.5% smaller. Its gap on the k-mesh is then 0.69 eV. That gives a mean electronic permittivity of 3.16 and no firm static one, with the lowest vibration at 184i cm⁻¹. That relaxation, and any run in PBEsol with phonons or Berry phases, count in this record's times, but not in its values.", "The remaining notes are on the crystal's structure and ground state.", "The crystal lies 60 meV per atom above another structure of this formula, one from our own calculations in space group P2_1/c.", "The magnetic order is undecided, since the lowest states are too close to rank with confidence.", "The gap depends on the order: in r²SCAN and on the same k-points, another state, with a net moment of 1.0 μB per formula unit, has a gap that is 0.11 eV narrower.", "Without a U, the gap in r²SCAN of a compound with moments on an open d shell can be several times too narrow."]}, "run_times": {"this_property": ["r²SCAN finite-difference Γ-point phonons with their ground state (14 atoms, 108 k-points, spin-polarised): 4.2 min on 16 vCPUs (Intel Xeon).", "r²SCAN single point with Berry-phase polarisation, 11 runs (14 atoms, 240 k-points, spin-polarised): 23 to 65 s each on 16 vCPUs (Intel Xeon), summing to 6.9 min.", "HSE06 single point (14 atoms, 40 k-points, spin-polarised): 46 s on 16 vCPUs (Intel Xeon).", "HSE06 DFPT permittivity and Born charges with their ground state (14 atoms, 40 k-points, further k-points of its own for the field's response, spin-polarised): 7.3 min on 32 vCPUs (Intel Xeon).", "PBEsol+U single point, 6 runs (14 atoms, spin-polarised): from 8 s (20 k-points, light settings) to 30 s (160 k-points) on 4 vCPUs (AMD EPYC), summing to 98 s.", "PBEsol+U search for the lowest filling of the orbitals, 2 runs (14 atoms, 12 k-points, spin-polarised, light settings): 7 to 29 s each on 4 vCPUs (AMD EPYC).", "PBEsol+U relaxation (14 atoms, 84 k-points, spin-polarised, 6 steps): 14 s on 16 vCPUs (AMD EPYC).", "PBEsol+U single point with band energies (14 atoms, 162 k-points, bands at 118 k-points, spin-polarised): 18 s on 16 vCPUs (AMD EPYC).", "PBEsol+U single point with band energies (14 atoms, 162 k-points, bands at 8 k-points, spin-polarised): 23 s on 4 vCPUs (AMD EPYC).", "PBEsol+U DFPT Γ-point phonons, permittivity and Born charges with their ground state (14 atoms, 162 k-points, further k-points of its own for the field's response, spin-polarised): 5.3 min on 16 vCPUs (Intel Xeon).", "Together these used 8.8 vCPU-hours."]}}